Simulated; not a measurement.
{"formula": "La4CuTe3", "space_group": "P2/c", "property": "electric field gradients and quadrupole couplings", "method": {"name": "r²SCAN+rVV10", "program": "dft", "known_error": "In our tests on 74 crystals, none a known magnet or with a U, 83 quadrupole couplings lay typically 10% from the measured ones, but small ones can be far off, and in four salts with nearly degenerate d orbitals Fe's Mössbauer splittings were mostly 1.6 to 3 times too large."}, "notes": ["The gradients are for atoms at rest. Vzz is the tensor's principal value of largest size. A coupling is the size of eQVzz/h, for the isotope's tabulated quadrupole moment Q (Stone, IAEA, INDC(NDS)-0833, 2021). A site's number counts its element's sites in the structure's order.", "Spin–orbit coupling is left out, which can move the gradients at and beside Te. In our tests it moved some heavy elements' by next to nothing, and Bi's in Bi₂Se₃ by over half.", "The gradients are those of the magnetic state, whose order, uneven filling of the orbitals or slight distortion can give a site a gradient or an asymmetry that the structure's symmetry forbids. Where it makes a site's atoms differ, the largest is given. An NQR line leaves out the hyperfine field of that order, which would split it."], "caution": "The crystal's structure or ground state is in some doubt; see the notes after the results.", "values": {"sites": {"La1": {"Vzz_1e21_V_per_m2": 4.4, "asymmetry": 0.29, "isotope": "139La", "quadrupole_coupling_size_MHz": 21.9, "highest_NQR_line_MHz": 4.65}, "La2": {"Vzz_1e21_V_per_m2": -0.81, "asymmetry": 0.53, "isotope": "139La", "quadrupole_coupling_size_MHz": 4.03, "highest_NQR_line_MHz": 0.839}, "Cu": {"Vzz_1e21_V_per_m2": 4.33, "asymmetry": 0.09, "Vzz_axis": "towards a neighbouring La", "isotope": "63Cu", "quadrupole_coupling_size_MHz": 23.0, "highest_NQR_line_MHz": 11.5}, "Te1": {"Vzz_1e21_V_per_m2": 0.99, "asymmetry": 0.12}, "Te2": {"Vzz_1e21_V_per_m2": -6.86, "asymmetry": 0.01}, "Te3": {"Vzz_1e21_V_per_m2": 7.11, "asymmetry": 0.12}}}, "structure": {"cell": {"a": 7.876, "b": 9.048, "c": 7.724, "beta": 109.13}, "sites": [["La", "4g", 0.2261, 0.114, 0.0067], ["La", "4g", 0.2412, 0.3667, 0.4911], ["Cu", "2e", 0, 0.1287, 0.25], ["Te", "2e", 0, 0.6258, 0.25], ["Te", "2f", 0.5, 0.3762, 0.25], ["Te", "2f", 0.5, 0.8737, 0.25]], "relaxed_in": "r²SCAN+rVV10", "starting_structure": "a calculated one from the Alexandria database"}, "ground_state": {"method": "r²SCAN+rVV10", "program": "dft", "energy_above_hull_meV_per_atom": 52, "magnetic_order": "ferromagnetic", "kind_of_order_is_decided_in_this_method": false}, "notes_on_the_results": {"notes": ["By Löwdin's projections, Cu's d orbitals hold 9.67 electrons, and dxy + dx²−y² − (dxz + dyz)/2 − dz² is +0.01, with z along the axis of Vzz. These counts move charge from anions to cations, so they compare only between sites with like neighbours, and to about 0.03 electron. A positive imbalance makes Vzz more positive, but uneven p orbitals, which aren't counted, often outweigh it.", "At La1, La2, Te1, Te2 and Te3, a coarser mesh of k-points may change the gradient by up to a quarter, or by 0.04 × 10²¹ V/m² where it is small.", "The remaining notes are on the crystal's structure and ground state.", "The magnetic order is undecided, since the lowest states are too close to rank with confidence. DFT often gives a metal weak moments that the real one lacks, so this one's may not be real."]}, "run_times": {"this_property": ["r²SCAN+rVV10 single point with electric field gradients, 2 runs (16 atoms, spin-polarised): 2.0 min (192 k-points) and 3.7 min (392 k-points) on 16 vCPUs (AMD EPYC).", "r²SCAN+rVV10 single point (16 atoms, 192 k-points, spin-polarised): 5.7 min on 16 vCPUs (Intel Xeon).", "Together these used 3.0 vCPU-hours."]}}